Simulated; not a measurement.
{"formula": "Sr2MnTiO5", "space_group": "Ima2", "property": "piezoelectric response", "method": {"name": "r²SCAN+U (U = 1.7 eV on Mn and 1.4 eV on Ti), from the Berry phases and stresses of strained cells, the Born charges and the vibrations at Γ, at 0 K, with those charges from Berry phases, and with the electronic permittivity in HSE06, in its magnetic order and averaged over that order's domains", "program": "dft", "known_error": "In our tests of r²SCAN on three crystals like wurtzite, d₃₃ was 2 to 20% from the measured one, and a soft crystal's coefficients, or those whose electrons' and atoms' parts largely cancel, can be much further off; none of those tests was on a magnet."}, "notes": ["Perturbation theory here doesn't take r²SCAN with spin, so the electronic permittivity, on which k² and g rest in part, is HSE06's. In our tests HSE06's electronic permittivity was 5% below the measured one in MnO, and 7 to 25% below PBEsol+U's in four oxides.", "The coefficients are the independent ones of one structural domain, in Voigt's notation, with x along a and y in the plane of a and b. e is for a held strain, and d for a free crystal. Both change sign in the inverted crystal.", "The remaining notes are on the crystal's structure and ground state.", "In our tests on oxides of divalent Mn or Ni, the gap in r²SCAN with a U was mostly too narrow, by up to 1.8 eV.", "r²SCAN+U can choose the wrong magnetic order, or give one to a crystal that really has none."], "caution": "Some of these results are doubtful; see the notes after them.", "structure": {"cell": {"a": 15.899, "b": 5.599, "c": 5.548}, "sites": [["Sr", "8c", 0.113, 0.0101, 0], ["Mn", "4b", 0.25, 0.5572, 0.028], ["Ti", "4a", 0, 0, 0.4986], ["O", "4b", 0.25, 0.6088, 0.3879], ["O", "8c", 0.0069, 0.7464, 0.2439], ["O", "8c", 0.1241, 0.0329, 0.4828]], "relaxed_in": "r²SCAN+U (U = 1.7 eV on Mn and 1.4 eV on Ti)", "starting_structure": "a calculated one from the Materials Project"}, "values": {"largest_longitudinal_e_C_per_m2": 2.03, "largest_longitudinal_d_pC_per_N": 15.6, "largest_shear_d_pC_per_N": 33.8, "size_of_hydrostatic_d_pC_per_N": 7.8, "largest_longitudinal_g_mV_m_per_N": 40.4, "largest_thickness_coupling_k2_percent": 4.3, "largest_shear_thickness_coupling_k2_percent": 9.1, "largest_clamped_film_e31f_C_per_m2": 2.3, "largest_harvesting_figure_GPa": 11.3, "e_C_per_m2": {"e15": -0.41, "e24": 0.81, "e31": -1.39, "e32": 1.2, "e33": 2.03}, "d_pC_per_N": {"d15": -6.5, "d24": 12.6, "d31": -20.6, "d32": 13.2, "d33": 15.3}, "elastic_constants_GPa": {"C11": 201, "C12": 104, "C13": 91.1, "C22": 186, "C23": 58.5, "C33": 205, "C44": 64.8, "C55": 63.1, "C66": 67.6}}, "ground_state": {"method": "r²SCAN+U", "program": "dft", "energy_above_hull_meV_per_atom": 42, "magnetic_order": "antiferromagnetic"}, "notes_on_the_results": {"notes": ["Those differ slightly, which adds to the error of any difference between the runs, and can by itself fail a check.", "The longitudinal e is largest in size along c, at +2.03 C/m². Of that, −0.24 comes from the electrons with the atoms held, and +2.27 from the atoms' shifts.", "A plate's most nearly longitudinal thickness vibration has a coupling k² of up to 4.3%, with the plate's normal along c. Along it, the static permittivity with the cell held is 50.3, and the stiffness against stretching is 205 GPa. A shear thickness vibration's k² is up to 9.1%, with the normal along (x, y, z) = (0.61, 0.00, 0.79). Its motion is along (x, y, z) = (0.80, 0.00, −0.61), with an e of 1.37 C/m² in size and a stiffness at zero field of 56.4 GPa. The static permittivity along that normal is 37.6.", "In a film that its substrate holds in the plane, the transverse coefficient e₃₁,f, which is the charge on its faces for a stretch in the plane, is up to 2.30 C/m² in size, with the film's normal along c. With that normal, e₃₁,f is −2.30 C/m² for a stretch along (x, y, z) = (1.00, 0.00, 0.00), against +0.62 for one across that. Of the −2.30, +0.25 comes from the electrons with the atoms held, and −2.55 from the atoms' shifts. The harvesting figure e₃₁,f²/ε is up to 11.3 GPa, with the normal along c, where the film's relative permittivity is 52.6.", "In size, the largest longitudinal d is 15.6 pC/N, along (x, y, z) = (0.00, 0.42, 0.91). The largest voltage coefficient g of a plate with electrodes on its faces, which is d over the free crystal's permittivity, both along its normal, is 40.4 mV m/N, along (x, y, z) = (0.93, 0.00, 0.36). The largest shear coefficient of any cut is 33.8 pC/N in size, with the field along c, and the shear in the plane normal to the field. The hydrostatic coefficient, which is the polarisation that an equal pressure on all sides gives, is 7.8 pC/N in size. For a field along the polar axis, in whichever sense gives the larger result, the least of the three principal strain coefficients is −15.3 pC/N.", "For comparison, the crystal was relaxed again and calculated wholly in PBEsol, with a U of 3.9 eV on Mn. Its volume there is 1.3% smaller. Its gap on the k-mesh is then 1.05 eV. That gives a largest longitudinal e of 2.34 C/m² and d of 18.4 pC/N. That relaxation, and any run in PBEsol with phonons or Berry phases, count in this record's times, but not in its values."]}, "run_times": {"this_property": ["r²SCAN+U finite-difference Γ-point phonons with their ground state (36 atoms, 60 k-points, spin-polarised): 3.4 h on 16 vCPUs (AMD EPYC).", "r²SCAN+U single point with Berry-phase polarisation, 36 runs (36 atoms, 196 k-points, spin-polarised): 4.9 to 16 min each on 32 vCPUs, summing to 5.8 h.", "r²SCAN+U single point with Berry-phase polarisation, 19 runs (36 atoms, 196 k-points, spin-polarised): 77 to 92 s each on one H100 GPU, summing to 25 min.", "HSE06 single point (36 atoms, 20 k-points, spin-polarised): 1.9 min on 16 vCPUs (AMD EPYC).", "HSE06 DFPT permittivity and Born charges with their ground state (36 atoms, 20 k-points, spin-polarised): 56 min on 32 vCPUs (AMD EPYC).", "r²SCAN+U single point with Berry-phase polarisation, 9 runs (36 atoms, 108 k-points, spin-polarised): 90 s to 3.6 min each on 16 vCPUs (Intel Xeon), summing to 20 min.", "PBEsol+U single point, 2 runs (36 atoms, spin-polarised): 59 s (24 k-points) and 3.2 min (108 k-points) on 4 vCPUs (Intel Xeon 6975P-C).", "PBEsol+U relaxation (36 atoms, 24 k-points, spin-polarised, 6 steps): 69 s on 16 vCPUs (Intel Xeon).", "PBEsol+U single point with band energies (36 atoms, 108 k-points, bands at 66 k-points, spin-polarised): 7 s on one H100 GPU.", "PBEsol+U single point with band energies, 2 runs (36 atoms, 108 k-points, spin-polarised): 43 s (bands at 15 k-points) and 64 s (bands at 33 k-points) on 16 vCPUs (AMD EPYC).", "PBEsol+U DFPT Γ-point phonons, permittivity and Born charges with their ground state (36 atoms, 60 k-points, 80-point k-mesh for the field's response in a reduced basis, spin-polarised): 12 min on one H100 GPU.", "PBEsol+U single point with Berry-phase polarisation, 9 runs (36 atoms, 108 k-points, spin-polarised): 41 s to 2.1 min each on 16 vCPUs, summing to 11 min.", "Together these used 279 vCPU-hours and 38 min of an H100."]}}